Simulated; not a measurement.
{"material": "Fm-3m Co₂FeGa(110) on Pm-3m CoGa(110)", "family": "joints between two conductors", "design": {"substrate": "CoGa", "film": "Co2FeGa", "fit": 1}, "method": "One abrupt interface between two stoichiometric slabs in vacuum, at 0 K, with the film strained to the substrate. Indices are on the axes of each space group's standard setting. Each crystal was relaxed beforehand in r²SCAN+rVV10 in VASP. The learned potential PET-MAD ranked its faces and endings, and with D3 chose the arrangement, and but for magnetic metals and some other magnets set the film's thinning and inner displacements and each slab's far face, which DFT holds as they are. r²SCAN+rVV10 in our DFT code (PAW, 480 eV, dipole correction) relaxed up to 6 Å on each side of the interface, and the same atoms of each slab alone, for up to three pairs of endings. The values are those of the pair with the highest work of separation less the cost of its two cuts, which is the potential's less what the bare slabs gain in DFT. CoGa, which isn't taken to be a magnet, has no spin as a bare slab in those relaxations. Where that lowers it, the joined cell is also started from the lowest slab's spins, in both directions. Each cell's lowest state counts, and those single points give the energies and the levels.", "check_against_measurements": {"summary": "The works were compared with published values for 30 pairs. The 6 pairs of solid elements, whose values rest on estimated surface energies, were 0.27 J/m² off (root mean square), but the 24 of a metal on a carbide, nitride or boride, mostly measured as liquid drops and then raised by 28% (the median by which the solid metals' calculated surface energies exceed their liquids' measured surface tensions), were 1.3 J/m² too high on average, and their differences hardly beat predicting none (1.15 against 1.26 J/m²). The work functions of 41 faces, nearly all of elements, were 0.31 eV off, and 0.11 eV too low on average. Works between other compounds, and the distance, are unchecked. About a fifth of the library was added after this comparison: most of its magnets, ordered alloys and semimetals, every crystal of over 24 atoms, and those with Pr, Nd or a noble gas.", "properties": {"work of separation": {"bar": "missed, with an error in a change of 1.18 J/m², against a bar of 0.45 and 1.44 for predicting no change", "least_change_taken_as_resolved": "1.45 J/m²"}, "contact potential": {"bar": "missed, with an error in a change of 0.41 eV, against a bar of 0.30 and 0.82 for predicting no change", "least_change_taken_as_resolved": "0.45 eV"}}}, "warnings": ["r²SCAN often makes a magnetic metal's moments too large, as it may Co₂FeGa's.", "Nothing tests how far the two crystals would react in time, or whether this interface could be grown. Other faces, endings or oxygen contents can give very different values."], "caution": "Some of these results are doubtful; see the notes after them.", "substrate": {"formula": "CoGa", "space_group": "Pm-3m", "lattice_lengths_A": [2.836, 2.836, 2.836], "face": "(110)", "cells_in_the_ending": 1, "outer_planes_before_relaxing": "CoGa, CoGa at 2.0 Å", "on_the_relaxed_bare_face": "each element's outermost atom lies at a depth of 0.0 Å for Ga and 0.3 Å for Co", "bare_work_function_eV": null}, "film": {"formula": "Co2FeGa", "space_group": "Fm-3m", "lattice_lengths_A": [5.653, 5.653, 5.653], "face": "(110)", "cells_in_the_ending": 1, "outer_planes_before_relaxing": "Co₂FeGa, Co₂FeGa at 2.0 Å", "on_the_relaxed_bare_face": "each element's outermost atom lies at a depth of 0.0 Å for Ga, 0.1 Å for Co and 0.2 Å for Fe", "note": "The lattice lengths are the unstrained crystal's, and the bare levels the strained film's.", "bare_work_function_eV": 4.75}, "fit": "1 cell of Co₂FeGa(110) on 2 of CoGa(110), with [1-10] along [1-10], in 22.7 Å² and 48 atoms; the film is strained by +0.3% and +0.3% in the plane and −0.4% along its normal", "values": {"work_of_separation_J_per_m2": 4.43, "shortest_distance_across_A": 2.42, "contact_potential_eV": null}, "standard_errors": {}, "definitions": {"work_of_separation_J_per_m2": "The energy to part the interface into two relaxed slabs, with the film still strained.", "shortest_distance_across_A": "The shortest distance between an atom of the substrate and one of the film.", "contact_potential_eV": "The film's work function less the substrate's, on the bare faces that join."}, "search": ["the learned potential PET-MAD, with D3's dispersion, relaxed 32 placings, and has a work of separation of 4.30 J/m² for this one", "CoGa ends, before relaxing and in one cell of its face, in CoGa, CoGa at 2.0 Å", "Co₂FeGa ends, before relaxing and in one cell of its face, in Co₂FeGa, Co₂FeGa at 2.0 Å", "the potential has no spin, and was given Ni in place of Co and Cr in place of Fe", "in the search, magnetic Co₂FeGa kept its bulk's structure throughout"], "other_endings": [], "bonding": "shortest distance across 2.42 Å (Co–Ga, the film's atom first); contacts within 1.17 times their covalent radii and 0.7 Å of both atoms' shortest: Co–Ga 17.6 per nm² at 2.42–2.45 Å, Fe–Co 8.8 per nm² at 2.48 Å, Ga–Co 8.8 per nm² at 2.50 Å, Fe–Ga 8.8 per nm² at 2.81 Å, Co–Co 17.6 per nm² at 2.85–2.86 Å, Ga–Ga 4.4 per nm² at 2.85 Å", "magnetism": ["bulk Co₂FeGa is ferromagnetic, with 1.2 µB on Co and 2.9 µB on Fe and 5.1 µB for each formula unit, which came lowest from 10 collinear starts in VASP's r²SCAN before it was relaxed, by 144 meV for each magnetic atom; longer and non-collinear orders weren't tried, and the real crystal's may differ", "in our DFT code, by Hirshfeld's partition and not in VASP's spheres, its magnetic atoms nearest the interface have 1.1 µB on Co and 2.9 µB on Fe, against 1.6 µB on Co and 3.0 µB on Fe at the bare face; inside the slab they have 1.2 µB on Co and 2.8 µB on Fe", "in their lowest states, the joined cell has 31.3 µB, and its parts 33.0"], "moments_of_the_structures_atoms_bohr_magnetons": [-1.23, 0.04, 0.38, 0.01, -0.84, -0.0, 0.32, 0.0, -0.89, -0.01, 0.75, -0.06, -1.04, 0.04, 0.89, 0.01, -0.33, -0.0, 0.87, -0.0, -0.38, -0.01, 0.84, -0.05, 1.62, 1.62, 3.05, -0.14, 1.31, 1.31, 2.81, -0.12, 1.22, 1.23, 2.82, -0.12, 1.24, 1.24, 2.8, -0.12, 1.26, 1.25, 2.82, -0.12, 1.13, 1.12, 2.86, -0.1], "structure": {"cell_A": [[0.0, 4.01, 0.0], [-5.672, 0.0, 0.0], [0.0, 0.0, 35.84]], "symbols": "Co Ga Co Ga Co Ga Co Ga Co Ga Co Ga Co Ga Co Ga Co Ga Co Ga Co Ga Co Ga Co Co Fe Ga Co Co Fe Ga Co Co Fe Ga Co Co Fe Ga Co Co Fe Ga Co Co Fe Ga", "substrate_atoms": 24, "positions_from_the_learned_potential_A": [[-2.84, 2.01, 7.14], [-1.42, 0.0, 6.86], [-2.84, 4.01, 9.07], [-1.42, 2.0, 9.03], [-2.84, 2.0, 11.05], [-1.42, 4.01, 11.02], [-2.84, 4.01, 13.02], [-1.42, 2.01, 13.02], [-2.83, 2.0, 15.02], [-1.42, 4.01, 15.01], [-2.81, 4.01, 17.02], [-1.41, 2.0, 17.07], [-0.0, 2.01, 7.14], [-4.26, 0.0, 6.86], [-0.0, 4.01, 9.07], [-4.25, 2.0, 9.03], [-5.67, 2.0, 11.05], [-4.25, 4.01, 11.02], [-5.67, 0.0, 13.02], [-4.25, 2.0, 13.03], [-0.01, 2.0, 15.02], [-4.25, 4.01, 15.01], [-0.02, 4.0, 17.01], [-4.25, 2.0, 17.0], [-5.67, 3.98, 28.98], [-2.83, 3.98, 28.98], [-4.25, 1.98, 28.98], [-1.42, 1.98, 28.98], [-2.83, 1.98, 26.99], [-5.67, 1.98, 26.99], [-1.42, 3.98, 26.99], [-4.25, 3.98, 26.99], [-5.67, 3.98, 25.0], [-2.83, 3.98, 25.0], [-4.25, 1.98, 25.0], [-1.42, 1.98, 25.0], [-2.83, 1.98, 23.01], [-5.67, 1.98, 23.01], [-1.42, 3.98, 23.01], [-4.25, 3.98, 23.01], [-5.67, 3.98, 21.02], [-2.83, 3.98, 21.02], [-4.25, 1.98, 21.02], [-1.42, 1.98, 21.02], [-2.83, 1.98, 19.03], [-5.67, 1.98, 19.03], [-1.42, 3.98, 19.03], [-4.25, 3.98, 19.03]], "relaxed_positions_A": [[-2.84, 2.01, 7.14], [-1.42, 0.0, 6.86], [-2.84, 4.01, 9.07], [-1.42, 2.0, 9.03], [-2.84, 2.0, 11.05], [-1.42, 4.01, 11.02], [-2.84, 4.01, 13.05], [-1.42, 2.0, 13.04], [-2.83, 2.0, 15.05], [-1.41, 4.01, 15.05], [-2.83, 4.0, 17.04], [-1.41, 2.0, 17.11], [-0.0, 2.01, 7.14], [-4.26, 0.0, 6.86], [-0.0, 4.01, 9.07], [-4.25, 2.0, 9.03], [-5.67, 2.0, 11.05], [-4.25, 4.01, 11.02], [-5.67, -0.0, 13.04], [-4.25, 2.0, 13.04], [-0.0, 2.0, 15.04], [-4.26, 4.01, 15.05], [-0.0, 4.0, 17.04], [-4.26, 2.0, 17.07], [-5.67, 4.0, 29.04], [-2.84, 4.0, 29.04], [-4.25, 2.0, 29.04], [-1.42, 2.0, 29.04], [-2.84, 2.0, 27.05], [-5.67, 2.0, 27.05], [-1.42, 4.0, 27.05], [-4.25, 4.0, 27.05], [-5.67, 4.0, 25.06], [-2.84, 4.0, 25.06], [-4.25, 2.0, 25.06], [-1.42, 2.0, 25.06], [-2.84, 1.99, 23.06], [-5.67, 1.99, 23.06], [-1.42, 4.0, 23.07], [-4.25, 4.0, 23.07], [-5.68, 4.0, 21.07], [-2.83, 4.0, 21.06], [-4.25, 2.0, 21.07], [-1.42, 2.0, 21.07], [-2.84, 2.0, 19.07], [-5.67, 2.0, 19.07], [-1.41, 4.0, 19.08], [-4.25, 4.0, 19.1]], "largest_force_eV_per_A": 0.039}, "spins_of_the_non_magnet": ["from the spins that it had in the joined cell, CoGa's bare slab keeps up to 1.2 µB on Co, by Hirshfeld's partition, and 0.0 µB in all, and lies 0.39 J/m² below its state with no spin", "from that slab's spins, the joined cell gains 0.01 J/m²"], "notes_on_the_results": {"warnings": ["CoGa is taken to have no magnetic order, and its bulk was relaxed with no spin, though r²SCAN may give it a moment.", "The atoms weren't relaxed again with those spins, and only a few collinear starts were tried. r²SCAN often favours magnetism too much, and the real crystal may have none.", "These values can't be compared with those of a calculation that gives CoGa no spin.", "The comparison with measurements was made on an earlier build than these single points, and wasn't repeated on theirs."], "why_null": "Values of bare_work_function_eV and contact_potential_eV that aren't known to be sound are left out."}, "run_times": ["structure search with the learned potential PET-MAD and D3 (48 atoms): 70 s on 16 vCPUs (AMD EPYC).", "r²SCAN+rVV10 relaxation of a slab in our DFT code, 3 runs (24 to 48 atoms): 17 to 1,101 s each on 16 vCPUs (AMD EPYC).", "r²SCAN+rVV10 single point of a slab in our DFT code, 3 runs (24 to 48 atoms): 22 to 645 s each on 16 vCPUs (AMD EPYC).", "r²SCAN+rVV10 single point of a slab in our DFT code (24 atoms): 90 s on 8 vCPUs (Intel Xeon).", "r²SCAN+rVV10 single point of a slab, with spin, in our DFT code, 3 runs (24 atoms): 259 to 1,191 s each on 8 vCPUs (Intel Xeon).", "r²SCAN+rVV10 single point of a slab, with spin, in our DFT code, 3 runs (48 atoms): 208 to 969 s each on 16 vCPUs (AMD EPYC, Intel Xeon)."]}